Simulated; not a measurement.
{"formula": "Sr4WN4Cl2", "space_group": "P2_1/m", "property": "refractive index and optical absorption", "method": {"name": "r²SCAN by independent particles, moved to HSE06's gap, without excitons, local fields, phonons or spin–orbit coupling", "program": "dft", "known_error": "In our tests on 54 crystals with direct gaps over 1.2 eV, it missed the refractive index measured below the gap by 3% on average, while Abbe numbers were about a quarter too high, and absorption near the edge was often only half the measured."}, "notes": ["If p, d or f levels of W form a band edge, spin–orbit coupling mixes them, which can brighten a weak or forbidden transition, though not one that parity forbids, and can shrink the spread between polarisations.", "The onsets share the error of HSE06's gap. We have no test on such crystals, and in our tests on other compounds of early transition metals HSE06 was usually wider than the measured gap, mostly an edge of absorption, by 0.4 to 1.0 eV.", "The remaining notes are on the crystal's structure and ground state.", "The gap in r²SCAN is typically 20 to 30% too narrow, by our tests."], "structure": {"cell": {"a": 7.997, "b": 5.956, "c": 10.282, "beta": 98.41}, "sites": [["Sr", "2e", 0.0026, 0.25, 0.3762], ["Sr", "2e", 0.2862, 0.25, 0.7016], ["Sr", "2e", 0.4497, 0.25, 0.3775], ["Sr", "2e", 0.8205, 0.25, 0.9188], ["W", "2e", 0.7709, 0.25, 0.6103], ["N", "2e", 0.6041, 0.25, 0.7189], ["N", "2e", 0.9759, 0.25, 0.7213], ["N", "4f", 0.2488, 0.0015, 0.4995], ["Cl", "2e", 0.1594, 0.25, 0.1007], ["Cl", "2e", 0.6835, 0.25, 0.1713]], "relaxed_in": "r²SCAN", "starting_structure": "a guess, made by putting other elements into another crystal's structure, and relaxing or resizing it with learned potentials"}, "values": {"refractive_index_at_long_wavelengths": 2.02, "electronic_permittivity": 4.09, "refractive_index_at_589_nm": 2.09, "refractive_index_at_589_nm_by_polarisation": {"along b": 2.07, "at 11° from a": 2.08, "at 19° from c": 2.12}, "birefringence_at_long_wavelengths": 0.04, "birefringence_at_589_nm": 0.046, "abbe_number": 19, "onset_of_direct_absorption_at_1_per_μm_eV": 3.89, "onset_above_band_gap_eV": 0.67, "onset_of_direct_absorption_at_10_per_μm_eV": 4.34, "direct_absorption_at_589_nm_per_μm": 0, "efficiency_of_an_ideal_solar_cell_0.5_μm_thick_by_direct_absorption_percent": 0.6}, "ground_state": {"method": "r²SCAN", "program": "dft", "energy_above_hull_meV_per_atom": 0, "magnetic_order": "none"}, "notes_on_the_results": {"notes": ["Every transition is moved up by 0.53 eV, which makes the least direct gap 3.23 eV, as in HSE06. That is also its band gap, to within 0.02 eV.", "The transition across r²SCAN's least direct gap, at Γ, is weak: its Kane energy 2|p|²/m is 0.14 eV, as a mean over polarisations. The first transition at that point whose mean Kane energy is 1 eV or more lies 1.42 eV higher.", "Direct absorption that is under 1 per μm, but can still matter in a thick piece, begins at the least direct gap of 3.23 eV.", "Some polarisation reaches 1 per μm at 3.80 eV, and at 4.02 eV all of them do, a spread of 0.21 eV. The first polarisation lies along b and the last along c, 90° apart.", "Up to 10 eV, the mean ε₂, smoothed by 0.1 eV, has peaks of 3.9 at 5.1 eV and 4.9 at 8.3 eV."]}, "run_times": {"this_property": ["HSE06 single point with band energies (22 atoms, 24 k-points, bands at 4 k-points): 28 s on 32 vCPUs (Intel Xeon).", "r²SCAN single point with independent-particle optics (22 atoms, 36 k-points, 18-point k-mesh for the optics, 229 bands, k·p interpolation between the k-points): 3.2 min on 4 vCPUs (Intel Xeon).", "r²SCAN single point with independent-particle optics (22 atoms, 36 k-points, 1 k-point for the optics, 92 empty bands): 67 s on 4 vCPUs (Intel Xeon).", "Together these used 32 vCPU-minutes."]}}